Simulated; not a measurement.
{"formula": "Ni3(P2O7)2", "space_group": "P2_1/c", "property": "band gap", "method": {"name": "HSE06, without phonons or spin–orbit coupling", "program": "dft", "known_error": "In our tests on 44 magnetic insulators of 3d metals, HSE06 missed the measured gap, mostly an edge of absorption, by 0.7 eV on average, and was usually too wide."}, "notes": ["The least direct gap is taken within one spin.", "HSE06 can hold up moments and open a false gap in a compound that is really a metal, as many with one d electron or a mixed valence are.", "Coordinates of k are in the reciprocal axes of the conventional cell.", "The remaining notes are on the crystal's structure and ground state.", "r²SCAN+U can choose the wrong magnetic order, or give one to a crystal that really has none."], "caution": "The crystal's structure or ground state is in some doubt; see the notes after the results.", "values": {"band_gap_eV": 0.92, "gap_type": "indirect", "valence_top_at": "zone-boundary point k = (0.5, 0, 0)", "conduction_bottom_at": "Γ", "least_direct_gap_eV": 1.04, "least_direct_gap_at": "Γ", "sizes_of_the_largest_moments_within_atomic_spheres_μB": {"Ni": 1.7}}, "structure": {"cell": {"a": 6.989, "b": 7.823, "c": 9.256, "beta": 110.27}, "sites": [["Ni", "2a", 0, 0, 0], ["Ni", "4e", 0.1869, 0.1261, 0.5224], ["P", "4e", 0.1092, 0.7165, 0.8012], ["P", "4e", 0.4044, 0.0463, 0.2948], ["O", "4e", -0.0096, 0.7168, 0.6257], ["O", "4e", 0.026, 0.5834, 0.8877], ["O", "4e", 0.1408, 0.6138, 0.3775], ["O", "4e", 0.2777, 0.1189, 0.1386], ["O", "4e", 0.3212, 0.6422, 0.8045], ["O", "4e", 0.3823, 0.1515, 0.4271], ["O", "4e", 0.371, 0.5178, 0.1811]], "relaxed_in": "r²SCAN+U (U = 2.4 eV on Ni)", "starting_structure": "a calculated one from the Alexandria database"}, "ground_state": {"method": "r²SCAN+U", "program": "dft", "energy_above_hull_meV_per_atom": 91, "band_gap_eV": 0.0, "magnetic_order": "ferromagnetic", "kind_of_order_is_decided_in_this_method": false}, "notes_on_the_results": {"notes": ["Both edges belong to the majority spin.", "The structure was relaxed as a metal's, since r²SCAN+U leaves it no gap.", "The remaining notes are on the crystal's structure and ground state.", "The magnetic order is undecided, since the lowest states are too close to rank with confidence.", "The crystal comes out as a metal with its U, which suits insulators: a U favours moments, and an order of charges or orbitals that would open a gap can be missed."]}, "run_times": {"this_property": ["HSE06 single point with band energies, 3 runs (42 atoms, 30 k-points, spin-polarised): from 2.1 min (bands at 8 k-points) to 2.4 min (bands at 5 k-points) on 32 vCPUs (AMD EPYC), summing to 6.6 min.", "PBEsol+U single point, 2 runs (42 atoms, 6 k-points, spin-polarised): 13 to 16 s each on 4 vCPUs (AMD EPYC).", "PBEsol+U search for the lowest filling of the orbitals (42 atoms, 6 k-points, spin-polarised, light settings): 82 s on 4 vCPUs (AMD EPYC).", "Together these used 3.6 vCPU-hours."]}}